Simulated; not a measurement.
{"formula": "LaRhTe", "space_group": "F-43m", "property": "band gap", "method": {"name": "HSE06, without phonons or spin–orbit coupling, but for the values that name the coupling", "program": "dft", "known_error": "In our tests on 13 compounds of Ru, Rh or Os without moments, to which it gave under 2.3 eV, HSE06's gap was always wider than the measured one, by 0.35 eV on average."}, "notes": ["HSE06's band edges were sought on its k-mesh, at points where the ground state's bands lie at or near their edges, and where its own levels pointed to a narrower gap. So a place that symmetry doesn't fix is usually taken from those bands, and is only rough.", "The change that spin–orbit coupling makes to the gap is from HSE06 made self-consistent with it.", "Coordinates of k are in the reciprocal axes of the conventional cell."], "caution": "The crystal's structure or ground state is in some doubt; see the notes after the results.", "structure": {"cell": {"a": 6.71}, "sites": [["La", "4a", 0, 0, 0], ["Rh", "4c", 0.25, 0.25, 0.25], ["Te", "4b", 0.5, 0.5, 0.5]], "relaxed_in": "r²SCAN+rVV10", "starting_structure": "a calculated one from the Alexandria database"}, "values": {"band_gap_eV": 1.25, "gap_type": "indirect", "valence_top_at": "Γ", "conduction_bottom_at": "near k = (0.44, 0, 0)", "least_direct_gap_eV": 1.51, "least_direct_gap_at": "Γ", "band_gap_with_spin_orbit_eV": 1.17, "least_direct_gap_with_spin_orbit_eV": 1.38}, "ground_state": {"method": "r²SCAN+rVV10", "program": "dft", "energy_above_hull_meV_per_atom": 40, "band_gap_eV": 0.9, "band_gap_with_spin_orbit_eV": 0.84, "magnetic_order": "none"}, "notes_on_the_results": {"notes": ["The remaining notes are on the crystal's structure and ground state.", "Another structure of this formula, one from Alexandria in space group P-6m2, lies 18 meV per atom below the crystal."]}, "run_times": {"this_property": ["HSE06 single point with band energies, 2 runs (3 atoms): 7 s (4×4×4 k-mesh, bands at 1 k-point) and 13 s (6×6×6 k-mesh, bands at 3 k-points) on 16 vCPUs (AMD EPYC).", "HSE06 single point (3 atoms, 6×6×6 k-mesh): 11 s on 16 vCPUs (AMD EPYC).", "HSE06+SOC single point with band energies (3 atoms, 4×4×4 k-mesh, bands at 1 k-point): 25 s on 16 vCPUs (AMD EPYC).", "Together these used 15 vCPU-minutes."]}}